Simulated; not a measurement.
{"formula": "Sr2YAlS5", "space_group": "Cmc2_1", "property": "piezoelectric response", "method": {"name": "r²SCAN, from the Berry phases and stresses of strained cells, the Born charges and the vibrations at Γ, at 0 K", "program": "dft", "known_error": "In our tests of r²SCAN on three crystals like wurtzite, d₃₃ was 2 to 20% from the measured one, and a soft crystal's coefficients, or those whose electrons' and atoms' parts largely cancel, can be much further off."}, "notes": ["The coefficients are the independent ones of one domain, in Voigt's notation, with x along a and y in the plane of a and b. e is for a held strain, and d for a free crystal. Both change sign in the inverted crystal.", "The remaining notes are on the crystal's structure and ground state.", "The gap in r²SCAN is typically 20 to 30% too narrow, by our tests."], "values": {"largest_longitudinal_e_C_per_m2": 0.13, "largest_longitudinal_d_pC_per_N": 2.7, "largest_shear_d_pC_per_N": 6.6, "size_of_hydrostatic_d_pC_per_N": 2.0, "largest_longitudinal_g_mV_m_per_N": 25.2, "largest_thickness_coupling_k2_percent": 0.2, "largest_shear_thickness_coupling_k2_percent": 0.4, "largest_clamped_film_e31f_C_per_m2": 0.2, "largest_harvesting_figure_GPa": 0.39, "e_C_per_m2": {"e15": 0.11, "e24": 0.05, "e31": 0.01, "e32": 0.21, "e33": 0.01}, "d_pC_per_N": {"d15": 2.9, "d24": 2.3, "d31": -0.5, "d32": 5.2, "d33": -2.7}, "elastic_constants_GPa": {"C11": 119, "C12": 29.9, "C13": 29.3, "C22": 63.3, "C23": 39.6, "C33": 66.9, "C44": 24.0, "C55": 38.6, "C66": 33.6}}, "structure": {"cell": {"a": 3.943, "b": 17.657, "c": 12.423}, "sites": [["Sr", "4a", 0, 0.1146, 0], ["Sr", "4a", 0, 0.1262, 0.3548], ["Y", "4a", 0, 0.2066, 0.6523], ["Al", "4a", 0, 0.4437, 0.253], ["S", "4a", 0, 0.0427, 0.6549], ["S", "4a", 0, 0.2935, 0.0056], ["S", "4a", 0, 0.3196, 0.3066], ["S", "4a", 0, 0.3547, 0.6745], ["S", "4a", 0, 0.4975, 0.9086]], "relaxed_in": "r²SCAN", "starting_structure": "a calculated one from the Alexandria database"}, "ground_state": {"method": "r²SCAN", "program": "dft", "energy_above_hull_meV_per_atom": 20, "magnetic_order": "none"}, "notes_on_the_results": {"notes": ["The longitudinal e is largest in size along (x, y, z) = (0.00, 0.81, 0.59), at +0.13 C/m². Of that, −0.14 comes from the electrons with the atoms held, and +0.27 from the atoms' shifts.", "A plate's most nearly longitudinal thickness vibration has a coupling k² of up to 0.2%, with the plate's normal along (x, y, z) = (0.00, 0.81, 0.58). Along it, the static permittivity with the cell held is 12.3, and the stiffness against stretching is 75 GPa. A shear thickness vibration's k² is up to 0.4%, with the normal along (x, y, z) = (0.00, 0.59, 0.81). Its motion is along (x, y, z) = (0.00, 0.78, −0.62), with an e of 0.08 C/m² in size and a stiffness at zero field of 13.7 GPa. The static permittivity along that normal is 12.1.", "In a film that its substrate holds in the plane, the transverse coefficient e₃₁,f, which is the charge on its faces for a stretch in the plane, is up to 0.20 C/m² in size, with the film's normal along c. With that normal, e₃₁,f is +0.20 C/m² for a stretch along (x, y, z) = (0.00, 1.00, 0.00), against +0.01 for one across that. Of the +0.20, −0.07 comes from the electrons with the atoms held, and +0.27 from the atoms' shifts, to which the vibration at 101 cm⁻¹ (46% S, 33% Sr and 14% Al, by kinetic energy) gives +0.31. The harvesting figure e₃₁,f²/ε is up to 0.39 GPa, with the normal along c, where the film's relative permittivity is 11.9.", "In size, the largest longitudinal d is 2.7 pC/N, along c. The largest voltage coefficient g of a plate with electrodes on its faces, which is d over the free crystal's permittivity, both along its normal, is 25.2 mV m/N, along c. The largest shear coefficient of any cut is 6.6 pC/N in size, with the field along (x, y, z) = (0.00, 0.54, 0.84), and the shear in a plane that contains the field. The hydrostatic coefficient, which is the polarisation that an equal pressure on all sides gives, is 2.0 pC/N in size. The least principal strain coefficient for a field along the polar axis is too unsure to count as a result, since a small error in the forces would change it by more than a quarter. The smaller entries of d are as uncertain, though the largest is firm.", "Those oversensitive figures came out as follows: the least principal strain coefficient −2.7 pC/N."]}, "run_times": {"this_property": ["r²SCAN DFPT Γ-point phonons, permittivity and Born charges with their ground state (18 atoms, 40 k-points, further k-points of its own for the field's response): 80 s on 16 vCPUs (AMD EPYC).", "r²SCAN single point with Berry-phase polarisation (18 atoms, 98 k-points): 45 s on 4 vCPUs (AMD EPYC).", "r²SCAN single point with Berry-phase polarisation, 6 runs (18 atoms, 98 k-points): 11 to 21 s each on 16 vCPUs (AMD EPYC), summing to 94 s.", "Together these used 49 vCPU-minutes."]}}